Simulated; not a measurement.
{"formula": "ZnBe2Te3", "space_group": "Cc", "property": "refractive index and optical absorption", "method": {"name": "r²SCAN with spin–orbit coupling, by independent particles, with the shift that would give HSE06's gap without the coupling, and without excitons, local fields or phonons", "program": "dft", "known_error": "In our tests it missed 15 measured gaps of compounds of Tl, Pb or Bi by 0.4 eV on average, mostly too low, and eight refractive indices were 4% too high."}, "notes": ["Each transition is smeared by 0.1 eV, which limits how well an onset is placed.", "The onsets share the error of HSE06's gap. In our tests on 150 semiconductors to which it gave 1 to 4 eV, HSE06 missed the measured gap by 0.3 eV on average, and was up to about 1 eV too narrow in ionic ones.", "The remaining notes are on the crystal's structure and ground state.", "The gap in r²SCAN is typically 20 to 30% too narrow, by our tests.", "With spin–orbit coupling a gap in r²SCAN is usually too narrow, so it needn't be nearer the real one than the gap without."], "caution": "Some of these results are doubtful; see the notes after them.", "values": {"refractive_index_at_long_wavelengths": 2.66, "electronic_permittivity": 7.07, "refractive_index_at_589_nm": 2.85, "refractive_index_at_589_nm_by_polarisation": {"at 17° from c": 2.83, "along b": 2.85, "at 36° from a": 2.86}, "birefringence_at_long_wavelengths": 0.017, "birefringence_at_589_nm": 0.023, "abbe_number": null, "onset_of_direct_absorption_at_1_per_μm_eV": 3.37, "onset_above_band_gap_eV": 0.88, "onset_of_direct_absorption_at_10_per_μm_eV": 3.68, "direct_absorption_at_589_nm_per_μm": 0, "efficiency_of_an_ideal_solar_cell_0.5_μm_thick_by_direct_absorption_percent": 2.1}, "structure": {"cell": {"a": 7.108, "b": 12.336, "c": 7.1, "beta": 109.23}, "sites": [["Zn", "4a", 0, 0.0858, 0], ["Be", "4a", 0.0001, 0.4168, 0.0008], ["Be", "4a", 0.0013, 0.2537, 0.5013], ["Te", "4a", 0.1082, 0.4181, 0.3688], ["Te", "4a", 0.1329, 0.26, 0.8704], ["Te", "4a", 0.1369, 0.0931, 0.39]], "relaxed_in": "r²SCAN", "starting_structure": "a calculated one from the Alexandria database"}, "ground_state": {"method": "r²SCAN", "program": "dft", "energy_above_hull_meV_per_atom": 10, "magnetic_order": "none"}, "notes_on_the_results": {"notes": ["Every transition is moved up by 0.36 eV, which without the coupling would make the least direct gap 3.14 eV, as in HSE06. The coupling narrows r²SCAN's least direct gap by 0.27 eV, to 2.50 eV, which the shift makes 2.86 eV. It narrows r²SCAN's band gap by 0.28 eV, and the same change turns the 2.77 eV in HSE06 into 2.49 eV.", "Direct absorption that is under 1 per μm, but can still matter in a thick piece, begins at the least direct gap of 2.86 eV.", "The polarisations' onsets lie close together: their spread, from where one reaches 1 per μm to where all do, is 0.05 eV.", "Up to 10 eV, the mean ε₂, smoothed, has a peak of 19 at 5.4 eV.", "The mean index rises by 0.1567 from 656 to 486 nm, for an Abbe number of 11.8, which doesn't count, since the crystal absorbs at or near those wavelengths.", "Sunlight (AM1.5G) offers 6.3 mA/cm² above the band gap of 2.49 eV, of which a film 500 nm thick on a mirror, with no reflection at its front, absorbs 1.1. With only the radiative loss of a perfect absorber with that gap, a film's efficiency would be 2.1%. That counts only direct absorption. With so indirect a gap a real film also absorbs with a phonon's help, as silicon does, and could be far more efficient.", "Without the coupling, by the same functional and shift, absorption would reach 1 per μm at 3.42 eV, which is 0.65 eV above its band gap of 2.77 eV; the index at 589 nm would be 2.84; the Abbe number would be 12.3; a film's efficiency would be 1.4%."]}, "run_times": {"this_property": ["r²SCAN single point (12 atoms, 36 k-points): 6 s on 4 vCPUs (AMD EPYC).", "HSE06 single point with band energies (12 atoms, 36 k-points, bands at 3 k-points): 70 s on 16 vCPUs (AMD EPYC).", "r²SCAN+SOC single point with band energies (12 atoms, 36 k-points, with a search for the band edges): 4.4 min on 16 vCPUs (AMD EPYC).", "r²SCAN+SOC single point with independent-particle optics (12 atoms, 36 k-points, 288-point k-mesh for the optics, 110 empty bands): 8.3 min on 16 vCPUs (AMD EPYC).", "r²SCAN single point with independent-particle optics (12 atoms, 36 k-points, 288-point k-mesh for the optics, 55 empty bands): 51 s on 16 vCPUs (AMD EPYC).", "r²SCAN single point with independent-particle optics (12 atoms, 4×4×4 k-mesh, 55 empty bands): 15 min on 4 vCPUs (AMD EPYC).", "Together these used 4.9 vCPU-hours."]}}